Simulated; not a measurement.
{"formula": "TeO2", "space_group": "P-1", "property": "relaxed structure and formation energy", "method": {"name": "r²SCAN+rVV10", "program": "our DFT code", "known_error": "On layered crystals in our tests, it missed measured formation enthalpies by 0.08 eV per atom and volumes by 1.9% on average. Its competing phases and elements may have used any of our builds. Put on one zero, their energies agreed within 0.13 meV per atom in nine of ten, but about one magnetic run in fifty ended in another state."}, "notes": ["A learned potential took the relaxation's first steps, and DFT finished it. No distortion of lower symmetry was looked for, except any that an order of spins or orbitals brings, so the crystal may be unstable against one.", "The values with spin–orbit coupling rest on a further run, with no atom moved. All the others leave it out. In our tests on six compounds, our DFT code and VASP differed by 0.01 eV per atom on average in the coupling's effect on the formation energy.", "The hull is built from a list of measured and predicted phases of these elements, in the same method. Most of those were relaxed by a learned potential and then loosely by DFT, which in a few left the potential's cell as it was.", "A label such as Te1 counts that element's sites, in the structure's order.", "The formation energy is relative to trigonal Te and O₂ molecules.", "The gap in r²SCAN+rVV10 is typically 20 to 30% too narrow, by our tests."], "structure": {"cell": {"a": 5.586, "b": 6.968, "c": 7.85, "alpha": 107.04, "beta": 93.3, "gamma": 109.71}, "sites": [["Te", "2i", 0.034, 0.0363, 0.2492], ["Te", "2i", 0.2563, 0.6741, 0.9727], ["Te", "2i", 0.3824, 0.6327, 0.4132], ["O", "2i", 0.0251, 0.3487, 0.8869], ["O", "2i", 0.0905, 0.332, 0.2644], ["O", "2i", 0.2585, 0.0039, 0.0766], ["O", "2i", 0.2809, 0.0891, 0.4495], ["O", "2i", 0.382, 0.5144, 0.629], ["O", "2i", 0.4724, 0.6759, 0.1706]], "relaxed_in": "r²SCAN+rVV10", "before_relaxation": {"source": "a calculated one from the Materials Project", "space_group": "P-1", "cell": {"a": 5.791, "b": 7.038, "c": 7.79, "alpha": 105.99, "beta": 93.63, "gamma": 111.39}, "sites": [["Te", "2i", 0.038, 0.0347, 0.2496], ["Te", "2i", 0.2477, 0.6805, 0.9735], ["Te", "2i", 0.3872, 0.6314, 0.4128], ["O", "2i", 0.0253, 0.3533, 0.8875], ["O", "2i", 0.0932, 0.3278, 0.266], ["O", "2i", 0.2538, 0.0057, 0.077], ["O", "2i", 0.28, 0.0913, 0.4524], ["O", "2i", 0.3932, 0.5147, 0.6341], ["O", "2i", 0.4647, 0.687, 0.1705]]}}, "values": {"formation_energy_eV_per_atom": -1.09, "energy_above_hull_meV_per_atom": 31, "cohesive_energy_eV_per_atom": 3.82, "band_gap_eV": 3.02, "gap_is_direct": false, "least_direct_gap_eV": 3.15, "density_g_per_cm3": 5.87, "volume_Å3_per_atom": 15.05, "magnetic_order": "none", "formation_energy_with_spin_orbit_eV_per_atom": -1.071, "band_gap_with_spin_orbit_eV": 2.98, "least_direct_gap_with_spin_orbit_eV": 3.11, "dimensions_of_bonding": 2, "is_polar": false, "nearest_neighbours_Å": {"Te–O": 1.89}, "neighbours": {"Te1": "4 O (3 at 1.89 to 1.94 and 1 at 2.48 Å) [TeO₃ trigonal pyramid]", "Te2": "4 O at 1.91 to 2.20 Å", "Te3": "5 O at 1.91 to 2.13 Å", "O1": "3 Te (1 at 1.96, 1 at 2.07 and 1 at 2.48 Å, the nearest two 106° apart)", "O2 and O6": "2 Te at 1.91 to 2.11 Å (129 to 133° apart)", "O3 and O4": "2 Te (1 at 1.89 to 1.91 and 1 at 2.13 to 2.20 Å) (113 to 130° apart)", "O5": "2 Te at 1.91 and 2.09 Å (104° apart)"}, "lowest_mixture_of_other_formulas": [{"formula": "Te4O9", "space_group": "R-3", "share_of_atoms": 0.963, "formation_energy_eV_per_atom": -1.097, "structure_is_from": "the Materials Project"}, {"formula": "Te", "share_of_atoms": 0.037}], "energy_above_that_mixture_meV_per_atom": -34}, "measured": ["Measured on TeO2 (P41212): band gap 3.58 eV (powder, 295 K, diffuse reflectance).", "Measured on TeO2 (P41212): cohesive energy 3.57 eV per atom (heats of formation).", "Measured on TeO2 (tetragonal, P41212): density 5.99 g/cm³ (298 K, X-ray density).", "Measured on TeO2 (paratellurite, P41212): density 5.9 g/cm³ (single crystal, 293 K).", "Measured on TeO2 (P43212): formation enthalpy -322.7 kJ/mol (298.15 K).", "Measured on TeO2 (P41212): formation enthalpy -322.7 kJ/mol.", "Measured on TeO2 (P41212): formation enthalpy -77.1 kcal/mol, or -1.11 eV/atom (298 K).", "Measured on TeO2 (α, P41212): optical gap 3.75 eV.", "Measured on TeO2 (amorphous): optical gap 3.79 eV (UV optical absorption).", "Measured on TeO2 (alpha-TeO2 (paratellurite), P41212): smallest direct gap 3.79 eV (powder, diffuse reflectance spectroscopy).", "Measured on TeO2 (P41212): volume 14.66 Å³/atom (diffraction).", "Measured on TeO2 (P41212): volume 14.70 Å³/atom (diffraction)."], "notes_on_the_results": {"notes": ["Through its 4 O, Te1 shares an edge with 1 Te, and corners with 3 Te (Te–O–Te 130 to 151°). Through its 4 O, Te2 shares edges with 2 Te, and corners with 2 Te (Te–O–Te 129 to 151°). Through its 5 O, Te3 shares an edge with 1 Te, and corners with 3 Te (Te–O–Te 129 to 133°).", "The strongest bonds, judged by their lengths, form layers, and the shortest contact between those is Te–O at 2.83 Å.", "The crystal lies 31 meV per atom above another structure of this formula, a measured one (COD 1530871) in space group P4_32_12, whose strongest bonds, judged by their lengths, form a three-dimensional network. That structure has a formation energy of −1.121 eV per atom and 14.6 Å³ per atom, and is listed with 12 atoms in its primitive cell. On its own mesh of k-points, that structure's gap is 3.5 eV in r²SCAN+rVV10.", "No moments survive from a start with parallel spins.", "The band gap is indirect, from a point near k = (0.33, 0.35, −0.28) to a point near k = (0.11, 0.31, 0.05). The least direct gap lies at a point near k = (0.15, 0.35, −0.11). Here k is in the reciprocal axes of the conventional cell."]}, "run_times": {"relaxation_and_ground_state": ["The learned potential PET-MAD, first guess at the structure, which DFT may not use (18 atoms): 13 s on 4 vCPUs (AMD EPYC).", "Our DFT code, r²SCAN+rVV10 single point (18 atoms, 48 k-points, spin-polarised): 9 s on 16 vCPUs (AMD EPYC).", "Our DFT code, r²SCAN+rVV10 single point (18 atoms, 36 k-points): 9 s on 4 vCPUs (AMD EPYC).", "Our DFT code, r²SCAN+rVV10 relaxation, 2 runs (18 atoms): 12 s (140 k-points, 2 steps) and 25 s (48 k-points, 12 steps) on 16 vCPUs.", "Our DFT code, r²SCAN+rVV10 single point with band energies, 3 runs (18 atoms, 48 k-points): from 9 s (bands at 45 k-points) to 16 s (bands at 156 k-points) on 16 vCPUs (AMD EPYC), summing to 35 s.", "Our DFT code, r²SCAN+rVV10+SOC single point with band energies (18 atoms, 36 k-points, bands at 16 k-points): 19 s on 16 vCPUs (AMD EPYC).", "Together these used 28 vCPU-minutes."]}}